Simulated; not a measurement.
{"formula": "ScCo2In", "space_group": "Pmma", "property": "magnetic ground state among collinear orders", "method": {"name": "r²SCAN", "program": "dft", "known_error": "On metals of V to Ni other than oxides and halides in our tests, it told rightly whether a magnet has a net moment or is an antiferromagnet in 82 of 96, made strong magnets' net moments 14% too large on average, and gave moments to 13 of 22 that have no magnetic order. Its competing phases and elements may have used any of our builds. Put on one zero, their energies agreed within 0.13 meV per atom in nine of ten, but about one magnetic run in fifty ended in another state."}, "notes": ["The moments are spins alone, and a site's is that within a sphere whose radius is about 0.4 of its atom's shortest bond.", "A label such as Co1 counts that element's sites, in the structure's order.", "r²SCAN puts the magnetic metals Cr, Fe and Co too low in energy beside many of their compounds, so one that has been made can seem unstable, most of all where that element is among its competing phases.", "Plain r²SCAN's moments in the antiferromagnetic metals that we tested were about right where the measured ones are large, but 1 to 2 μB too high where those are about 2 μB or less. Plain r²SCAN also gives moments, small or large, to many metals that have no magnetic order."], "caution": "Some of these results are doubtful; see the notes after them.", "values": {"magnetic_order": "antiferromagnetic", "kind_of_order_is_decided_in_this_method": false, "net_moment_μB_per_formula_unit": 0.0, "site_moments_μB": {"Sc": [0.2, -0.2], "Co1": [1.9, -1.9], "Co2": [1.67, -1.67]}, "list_of_orders": [{"order": "the ground state's order (spins opposed in none of the Co1–Co2 pairs at 2.39 Å, none of the Co2–Co2 pairs at 2.70 Å, all at 6.21 Å and none at 6.23 Å)", "energy_meV_per_magnetic_atom": -2.2}, {"order": "parallel spins", "energy_meV_per_magnetic_atom": 0}, {"order": "spins opposed in 1/4 of the Co1–Co2 pairs at 2.39 Å, half of the Co2–Co2 pairs at 2.70 Å, half at 6.21 Å and all at 6.23 Å", "energy_meV_per_magnetic_atom": 126}]}, "structure": {"cell": {"a": 4.816, "b": 3.943, "c": 6.977}, "sites": [["Sc", "2e", 0.25, 0, 0.2822], ["Co", "2b", 0, 0.5, 0], ["Co", "2e", 0.25, 0, 0.9117], ["In", "2f", 0.25, 0.5, 0.6364]], "relaxed_in": "r²SCAN", "starting_structure": "a calculated one from the Alexandria database"}, "ground_state": {"method": "r²SCAN", "program": "dft", "energy_above_hull_meV_per_atom": 4}, "notes_on_the_results": {"notes": ["By their coarse meshes of k-points, the list's energies can be several meV off.", "The magnetic order is undecided, since the lowest states are too close to rank with confidence. One of them has a net moment of 3.0 μB per formula unit, and the values are for another. Spins are parallel out to 6.07 Å, and opposed in 1/3 of the Co2–Co2 pairs at 6.23 Å and in none of the Co1–Co2 pairs at 6.37 Å.", "This is the lowest state found from 20 collinear starts. The list's distances and energies, per Co, are from rougher runs with fewer k-points, on the structure relaxed from parallel spins. With the two compared states relaxed and with the full k-points, this state lies 1.1 meV per Co below parallel spins. The list leaves out further states, from +158 up."]}}